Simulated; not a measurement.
{"formula": "WTe2", "space_group": "P-6m2", "property": "refractive index and optical absorption", "method": {"name": "r²SCAN+rVV10 by independent particles, moved to HSE06's gap, without excitons, local fields, phonons or spin–orbit coupling", "program": "dft", "known_error": "In our tests on 54 crystals with direct gaps over 1.2 eV, it missed the refractive index measured below the gap by 3% on average, while Abbe numbers were about a quarter too high, and absorption near the edge was often only half the measured."}, "notes": ["Local fields would lower the index and the absorption most for light polarised perpendicular to its layers. In our tests on four layered semiconductors, that index less the one within the layers was 0.2 to 0.6 too high, so a large birefringence may be half the real one, and a small one many times too small or of the wrong sign. If p, d or f levels of W and Te form a band edge, spin–orbit coupling mixes them, which can brighten a weak or forbidden transition, though not one that parity forbids, and can shrink the spread between polarisations.", "The onsets share the error of HSE06's gap. In our tests on 150 semiconductors to which it gave 1 to 4 eV, HSE06 missed the measured gap by 0.3 eV on average, and was up to about 1 eV too narrow in ionic ones.", "The remaining notes are on the crystal's structure and ground state.", "Without spin–orbit coupling, a narrow gap in r²SCAN+rVV10 of a compound of Sb, Te, Hg or Tl can be too wide as well as too narrow.", "With spin–orbit coupling a gap in r²SCAN+rVV10 is usually too narrow, so it needn't be nearer the real one than the gap without."], "caution": "Some of these results are doubtful; see the notes after them.", "structure": {"cell": {"a": 3.543, "c": 28.901}, "sites": [["W", "1a", 0, 0, 0], ["W", "1d", "1/3", "2/3", 0.5], ["W", "2g", 0, 0, 0.2525], ["Te", "2g", 0, 0, 0.4378], ["Te", "2h", "1/3", "2/3", 0.0622], ["Te", "2i", "2/3", "1/3", 0.1904], ["Te", "2i", "2/3", "1/3", 0.3148]], "relaxed_in": "r²SCAN+rVV10", "starting_structure": "a calculated one from the Open Quantum Materials Database"}, "values": {"refractive_index_at_long_wavelengths": 3.72, "electronic_permittivity": 13.9, "refractive_index_at_589_nm": 4.46, "refractive_index_at_589_nm_by_polarisation": {"across c": 4.83, "along c": 3.66}, "birefringence_at_long_wavelengths": 0.8, "birefringence_at_589_nm": 1.172, "abbe_number": null, "onset_of_direct_absorption_at_1_per_μm_eV": 1.42, "onset_above_band_gap_eV": 0.03, "onset_of_direct_absorption_at_10_per_μm_eV": 1.49, "direct_absorption_at_589_nm_per_μm": 19, "efficiency_of_an_ideal_solar_cell_0.5_μm_thick_by_direct_absorption_percent": 32.4}, "ground_state": {"method": "r²SCAN+rVV10", "program": "dft", "energy_above_hull_meV_per_atom": 40, "magnetic_order": "none"}, "notes_on_the_results": {"notes": ["Every transition is moved up by 0.29 eV, which makes the least direct gap 1.39 eV, as in HSE06. That is also its band gap.", "The transition across r²SCAN+rVV10's least direct gap, at K, is weak: its Kane energy 2|p|²/m is 0.09 eV, as a mean over polarisations (0.13 across c and 0.00 along c). That is summed over the 3 transitions within about 0.03 eV of the lowest. The first transition at that point whose mean Kane energy is 1 eV or more lies 0.07 eV higher.", "Some polarisation reaches 1 per μm at 1.42 eV, and at 2.13 eV all of them do, a spread of 0.71 eV. By axis, it is first reached at 1.42 eV across c and 2.13 eV along c.", "Up to 8 eV, the mean ε₂, smoothed, has peaks of 14 at 2.7 eV, 15 at 3.4 eV and 18 at 4.5 eV.", "Light of 589 nm lies above the direct gap, so the index there is the real part of a complex one, which we haven't tested and which can change fast with the wavelength. The mean index rises by 0.2180 from 656 to 486 nm, for an Abbe number of 15.8, which doesn't count, since the crystal absorbs at or near those wavelengths.", "Sunlight (AM1.5G) offers 33.3 mA/cm² above the band gap of 1.39 eV, of which a film 500 nm thick on a mirror, with no reflection at its front, absorbs 32.2. With only the radiative loss of a perfect absorber with that gap, a film's efficiency would be 32.4%.", "Spin–orbit coupling, which is left out, narrows the least direct gap by 0.42 eV, and may move the onsets by as much. A solar cell's efficiency could be far from this one.", "The remaining notes are on the crystal's structure and ground state.", "The crystal lies 40 meV per atom above another structure of this formula, one from the Materials Project in space group Pmn2_1."]}, "run_times": {"this_property": ["HSE06 single point with band energies (12 atoms, 64 k-points, bands at 2 k-points): 87 s on 16 vCPUs (Intel Xeon).", "r²SCAN+rVV10 single point with independent-particle optics, 2 runs (12 atoms, 64 k-points): 56 s (1 k-point for the optics, 39 empty bands) and 19 min (77 empty bands) on 4 vCPUs (Intel Xeon).", "Together these used 1.7 vCPU-hours."]}}